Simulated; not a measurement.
{"formula": "V2IrGa", "space_group": "Immm", "property": "orbital make-up of the electronic states", "method": {"name": "r²SCAN, with Löwdin's projections of the states", "program": "our DFT code", "known_error": "In our tests on 61 crystals, our DFT code and VASP agreed within 0.05 eV on a centre and 1 point on a share nine times in ten, but another choice of orbitals often changes a share by 10 to 60% of itself, and typically moves a centre by 0.1 eV, or by 0.3 for an early metal's d and 0.7 for a metal's p."}, "notes": ["Our DFT code projects the states on free atoms' orbitals, made orthogonal by Löwdin's method, and our own script averages over energy, so counts and shares are approximate.", "A shell's centre is the mean energy of the middle 80% of its filled states, over all its element's atoms, and its marks are the means around their 10% and 90% points. Its count includes its share of the bonds, so a formally empty shell has one too.", "Energies are from the Fermi level, and states are counted down to −12 eV, or −17 for V 3d, Ga 4s and Ga 4p. A shell may have gaps between its marks, so its centre is a mean and needn't be a level. Weight in a distant band can pull a mark far out, and the centre too.", "Densities of states are of both spins, and are converged to about 5%, except beside narrow peaks and in dips. Those at the Fermi level are averaged over about 0.1 eV, so beside a steep edge they take in its tail.", "The rest of the states lies in shells that aren't named, such as most elements' outer s, or in no orbital, as between the atoms. Most metals' empty p shells aren't projected on, so their neighbours' counts and shares take in part of that weight.", "These states are calculated without spin–orbit coupling, which would split Ir 5d.", "The remaining notes are on the crystal's structure and ground state.", "r²SCAN can give a metal moments that are too large, or that the real one lacks, and can choose the wrong order."], "structure": {"cell": {"a": 3.071, "b": 4.1, "c": 8.687}, "sites": [["V", "4i", 0, 0, 0.2453], ["Ir", "2b", 0, 0.5, 0.5], ["Ga", "2d", 0.5, 0, 0.5]], "relaxed_in": "r²SCAN", "starting_structure": "a calculated one from the Alexandria database"}, "values": {"filled_shells": {"V 3d": {"electrons_per_atom": 4.0, "centre_eV": -1.72, "lower_mark_eV": -4.5, "upper_mark_eV": -0.5}, "Ir 5d": {"electrons_per_atom": 8.0, "centre_eV": -3.71, "lower_mark_eV": -5.5, "upper_mark_eV": -1.4}, "Ga 4s": {"electrons_per_atom": 1.1, "centre_eV": -7.99, "lower_mark_eV": -9.9, "upper_mark_eV": -4.1}, "Ga 4p": {"electrons_per_atom": 2.5, "centre_eV": -4.01, "lower_mark_eV": -7.2, "upper_mark_eV": -1.2}}, "states_at_the_fermi_level_per_eV_per_atom": 0.44, "mean_states_per_eV_per_atom_in_ranges_from_the_fermi_level": {"−1.5 to 0 eV": 0.99, "−0.3 to 0 eV": 0.49, "0 to 0.3 eV": 0.61, "0 to 1.5 eV": 0.61}, "shares_at_the_fermi_level_percent": {"V 3d": 66, "Ir 5d": 18, "Ga 4p": 7, "Ga 4s": 2, "the rest": 8}, "states_at_the_fermi_level_per_eV_per_atom_of_its_element": {"V 3d": 0.58, "Ir 5d": 0.33, "Ga 4s": 0.027, "Ga 4p": 0.12}}, "ground_state": {"method": "r²SCAN", "program": "our DFT code", "energy_above_hull_meV_per_atom": 76, "magnetic_order": "antiferromagnetic"}, "notes_on_the_results": {"notes": ["Within 1.5 eV of the Fermi level the density of states, per eV and atom and averaged over about 0.1 eV, is highest (1.29) at −0.75 eV. It stays above half of that from −2.38 to −0.28 eV, which reaches beyond those 1.5 eV. Within 1.5 eV of the Fermi level it is lowest (0.38) at +0.75 eV."]}, "run_times": {"this_property": ["Our DFT code, r²SCAN single point with density of states (8 atoms, 432 k-points, 2,688-point k-mesh for the density of states, spin-polarised): 23 s on 16 vCPUs (AMD EPYC)."]}}